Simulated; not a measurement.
{"formula": "Cs2HgCl4", "space_group": "Pnma", "property": "relaxed structure and ground state", "method": {"name": "r²SCAN", "program": "VASP 6.6.1", "in_general": "The crystal is relaxed with density functional theory in VASP, a plane-wave PAW code, using r²SCAN, a meta-GGA functional, with spin. DFT starts from a learned potential's guess (PET-MAD or PET-OMat) where that lies near the starting structure, and from the starting structure too where the guess goes far. A few collinear magnetic orders are tried wherever a moment survives, and the relaxation keeps the starting symmetry unless such an order lowers it. All this is at 0 K, for perfectly ordered crystals, without zero-point energy, spin–orbit coupling, a Hubbard U or long-range dispersion forces. VASP gives the energies, forces and stresses, and our own optimiser moves the atoms and the cell, with the stress corrected for the finite cutoff."}, "structure": {"cell": {"a": 9.939, "b": 7.553, "c": 13.663}, "sites": [["Cs", "4c", 0.0168, 0.25, 0.1776], ["Cs", "4c", 0.385, 0.25, 0.9249], ["Hg", "4c", 0.2886, 0.25, 0.575], ["Cl", "4c", 0.0353, 0.25, 0.9149], ["Cl", "4c", 0.1797, 0.25, 0.4064], ["Cl", "8d", 0.1747, 0.5129, 0.6513]], "relaxed_in": "r²SCAN", "starting_structure": "a calculated one from the Materials Project", "before_relaxation": {"space_group": "Pnma", "cell": {"a": 9.948, "b": 7.573, "c": 13.672}, "sites": [["Cs", "4c", 0.0157, 0.25, 0.1773], ["Cs", "4c", 0.3851, 0.25, 0.9252], ["Hg", "4c", 0.2881, 0.25, 0.5756], ["Cl", "4c", 0.0354, 0.25, 0.9144], ["Cl", "4c", 0.1788, 0.25, 0.4069], ["Cl", "8d", 0.1754, 0.5139, 0.6519]]}}, "values": {"volume_Å3_per_atom": 36.63, "density_g_per_cm3": 3.94, "formation_energy_eV_per_atom": -1.668, "cohesive_energy_eV_per_atom": 2.66, "band_gap_eV": 3.45, "least_direct_gap_eV": 3.45, "magnetic_order": "none"}, "notes_on_the_results": {"notes": ["Relaxed Cs₂HgCl₄: space group Pnma, 28 atoms in the primitive cell, 36.63 Å³ per atom, 3.94 g/cm³", "Neighbours: Cs1 has 9 Cl at 3.51 to 4.02 Å. Cs2 has 8 Cl at 3.48 to 3.84 Å. Hg has 4 Cl (1 at 2.46, 2 at 2.51 and 1 at 2.54 Å) [HgCl₄ tetrahedron, angles 101 to 118°]. Cl1 has 1 Hg at 2.46 Å and 4 Cs (1 at 3.48, 1 at 3.59 and 2 at 4.02 Å). Cl2 has 1 Hg at 2.54 Å and 5 Cs at 3.52 to 3.84 Å. Cl3 has 1 Hg at 2.51 Å and 4 Cs at 3.51 to 3.65 Å.", "Formation energy: −1.668 eV per atom, from bcc Cs (space group Im-3m), solid Hg (space group R-3m) and Cl₂ molecules.", "Magnetism: no moments survive from a start with parallel spins.", "Band gap (r²SCAN): 3.45 eV, direct, at Γ."]}, "run_times": {"this_calculation": ["The learned potential PET-MAD, first guess at the structure, which DFT may not use (28 atoms): 12 s on 4 vCPUs (AMD EPYC).", "VASP, r²SCAN single point (28 atoms, 8 k-points, spin-polarised, light settings): 4.7 min on 16 vCPUs (AMD EPYC).", "The learned potential PET-OMat, finite-difference Hessian to precondition DFT's relaxation, 2 runs (28 atoms): 11 to 12 s each on 4 vCPUs (AMD EPYC).", "VASP, r²SCAN relaxation, 2 runs (28 atoms): 15 min (8 k-points, 5 steps) and 43 min (24 k-points, 3 steps) on 16 vCPUs (AMD EPYC).", "VASP, r²SCAN single point with band energies (28 atoms, 12 k-points, bands at 32 k-points): 22 min on 16 vCPUs (AMD EPYC).", "Together these used 23 vCPU-hours."]}}